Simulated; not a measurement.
{"formula": "CeTaV2O6", "space_group": "R3", "property": "band gap", "method": {"name": "HSE06, without phonons or spin–orbit coupling", "program": "dft", "known_error": "In our tests on 44 magnetic insulators of 3d metals, HSE06 missed the measured gap, mostly an edge of absorption, by 0.7 eV on average, and was usually too wide."}, "notes": ["The least direct gap is taken within one spin.", "HSE06's band edges were sought on its k-mesh, at points where the ground state's bands lie at or near their edges, and where its own levels pointed to a narrower gap. So a place that symmetry doesn't fix is usually taken from those bands, and is only rough.", "Excitations within a partly filled d shell can absorb light far below this gap.", "Spin–orbit coupling, which is left out, splits a partly filled f shell, and may change this gap markedly.", "Coordinates of k are in the reciprocal axes of the conventional cell.", "The remaining notes are on the crystal's structure and ground state.", "r²SCAN+U can choose the wrong magnetic order, or give one to a crystal that really has none."], "values": {"band_gap_eV": 2.78, "gap_type": "between opposite spins", "valence_top_at": "near k = (0.25, 0.25, 1.5)", "conduction_bottom_at": "near k = (0.5, −0.25, 0.75)", "least_direct_gap_eV": 2.84, "least_direct_gap_at": "zone-boundary point k = (0.5, 0, 0.5)", "band_gap_with_spin_orbit_eV": null, "sizes_of_the_largest_moments_within_atomic_spheres_μB": {"V": 2.16, "Ce": 0.93}}, "structure": {"cell": {"a": 5.426, "c": 14.6}, "sites": [["Ce", "3a", 0, 0, 0], ["Ta", "3a", 0, 0, 0.4832], ["V", "3a", 0, 0, 0.2825], ["V", "3a", 0, 0, 0.7876], ["O", "9b", 0.0053, 0.3455, 0.2076], ["O", "9b", 0.0457, 0.7485, 0.3855]], "relaxed_in": "r²SCAN+U (U = 1 eV on Ce and 1 eV on V)", "starting_structure": "a calculated one from the Alexandria database"}, "ground_state": {"method": "r²SCAN+U", "program": "dft", "energy_above_hull_meV_per_atom": 61, "band_gap_eV": 1.6, "band_gap_with_spin_orbit_eV": 1.52, "magnetic_order": "ferrimagnetic"}, "notes_on_the_results": {"notes": ["The valence top is in the minority spin, and the conduction bottom in the other.", "HSE06 with spin–orbit coupling isn't set up here for magnets. The change that the coupling makes in r²SCAN+U would leave a gap of 2.71 eV, but what it does to this partly filled shell there needn't hold in HSE06."]}, "run_times": {"this_property": ["HSE06 single point with band energies (10 atoms, 4×4×4 k-mesh, bands at 2 k-points, spin-polarised): 1.8 min on 16 vCPUs (Intel Xeon)."]}}